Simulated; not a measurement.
{"formula": "InVO4", "space_group": "C2/m", "property": "core-level shift in X-ray photoemission", "of": {"line": "O 1s", "reference": "IrO₂, in space group 136"}, "method": {"name": "r²SCAN without spin–orbit coupling, with a core electron taken out of one atom in a supercell of 72 atoms, and the valence electrons relaxed (ΔSCF). Our own script subtracts the reference crystal's result", "program": "VASP 6.6.1, with our DFT code and pydefect 0.10.1 for a charged supercell's images", "known_error": "In our tests on 16 lines of oxides with a gap, 11 shifts were 0.4 to 1.5 eV above the measured ones, by 1.1 on average, and the others, which were Ti's and those of the narrow-gap Bi₂O₂Se, were up to 0.8 below them."}, "notes": ["The hole leaves the supercell charged. The screening part includes a correction of +0.41 eV for its periodic images, with the electrons' permittivity of 4.1 to 6.3 that our DFT code gives in r²SCAN.", "Counted from the valence band's top, as the known error's measurements of such crystals are too, a shift tells as much of that top as of the atom's charge. Counted from the Fermi level, as most spectra are, the line would lie higher by up to that top's real distance from the conduction band. The top is r²SCAN's, whose error differs between kinds of state, so a small shift between two crystals with unlike tops may be the functional's.", "The sites of O are numbered as the structure lists them, and a value without a site is the mean over its atoms.", "A positive shift is a higher binding energy than the reference's. The initial-state part is from the level's depth in the ground state, and the screening part is positive where the hole is screened less well than in the reference. Satellites, vibrations and surfaces are left out.", "The level's depth is from the crystal's own cell, and the screening part from two runs of the supercell with the same settings, with the hole and without. There the hole's atom is a species of its own, and the others may have softer PAW files.", "The reference was calculated at its measured structure.", "The remaining notes are on the crystal's structure and ground state.", "A crystal with this formula and space group has been made, but this one began from another, predicted structure, and needn't have the same arrangement of atoms.", "In our tests on thirteen oxides of pentavalent V, the gap in r²SCAN was from 13% narrower than the measured one to 30% wider, and more often wider."], "values": {"binding_energy_from_the_valence_band_top_eV": 528.15, "binding_energy_shift_eV": -1.85, "initial_state_part_eV": -2.82, "screening_part_eV": 0.97, "binding_energy_from_the_valence_band_top_by_site_eV": {"O1": 528.25, "O2": 528.49, "O3": 528.34, "O4": 527.53}, "binding_energy_shift_by_site_eV": {"O1": -1.75, "O2": -1.51, "O3": -1.66, "O4": -2.47}, "initial_state_part_by_site_eV": {"O1": -2.66, "O2": -2.38, "O3": -2.93, "O4": -3.31}, "screening_part_by_site_eV": {"O1": 0.91, "O2": 0.87, "O3": 1.27, "O4": 0.84}, "counted_from": "the valence band's top", "reference_counted_from": "the Fermi level"}, "structure": {"cell": {"a": 12.863, "b": 3.71, "c": 6.873, "beta": 106.64}, "sites": [["In", "4i", 0.1948, 0, 0.2923], ["V", "4i", 0.0944, 0, 0.7224], ["O", "4i", 0.0439, 0, 0.3523], ["O", "4i", 0.1299, 0, -0.0266], ["O", "4i", 0.2397, 0, 0.6473], ["O", "4i", 0.3824, 0, 0.3101]], "relaxed_in": "r²SCAN", "starting_structure": "a guess, made by putting other elements into a known structure and scaling its cell"}, "ground_state": {"method": "r²SCAN", "program": "our DFT code", "energy_above_hull_meV_per_atom": 112, "magnetic_order": "none"}, "notes_on_the_results": {"notes": ["The remaining notes are on the crystal's structure and ground state.", "The crystal lies 112 meV per atom above another structure of this formula, a measured one (COD 2106117) in space group Cmcm."]}, "run_times": {"this_property": ["Our DFT code, r²SCAN DFPT permittivity and Born charges with their ground state (12 atoms, 135 k-points, further k-points of its own for the field's response): 10 s on 16 vCPUs (AMD EPYC).", "pydefect, image-charge correction: 1 s on 4 vCPUs (Intel Xeon).", "Its runs, timed or not, include those on its reference."]}}